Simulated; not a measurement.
{"formula": "Ba2Sr3CaTe6", "space_group": "C2/m", "property": "large polarons", "method": {"name": "r²SCAN+rVV10, by Fröhlich's model and Feynman's solution of it, from the band masses, the Born charges and the vibrations at Γ, with the response to a field in r²SCAN", "program": "dft", "known_error": "In our tests on six simple semiconductors and halides, the electrons' coupling lay within 20% of the value that follows from measurements in five (listed by Devreese, arXiv:cond-mat/0004497) and was half of it in CuCl (whose measured phonon we took from memory), and holes, edges of d or f bands and compounds of Pb, Bi or Po weren't tested."}, "notes": ["Spin–orbit coupling is left out. Where an edge is made of the levels of Te, other than s levels, it can change that carrier's mass severalfold, and the other values change with the mass.", "Masses are in electron masses, at the polar phonons' energy from each band edge, and α is the Fröhlich coupling. The model leaves out short-range forces, which can trap a carrier whatever its α.", "Here k is in the reciprocal vectors of the cell that is given.", "The remaining notes are on the crystal's structure and ground state.", "The gap in r²SCAN+rVV10 is typically 20 to 30% too narrow, by our tests.", "With spin–orbit coupling a gap in r²SCAN+rVV10 is usually too narrow, so it needn't be nearer the real one than the gap without."], "values": {"electron_frohlich_coupling": null, "electron_polaron_binding_meV": null, "electron_polaron_mass_m_e": null, "hole_frohlich_coupling": 1.79, "hole_polaron_binding_meV": 36, "hole_polaron_mass_m_e": 0.91, "mean_longitudinal_polar_phonon_meV": 20}, "structure": {"cell": {"a": 20.764, "b": 4.764, "c": 9.545, "beta": 103.29}, "sites": [["Ba", "4i", 0.3351, 0, 0.1694], ["Sr", "2a", 0, 0, 0], ["Sr", "4i", 0.3324, 0, 0.6644], ["Ca", "2c", 0, 0, 0.5], ["Te", "4i", 0.163, 0, 0.5723], ["Te", "4i", 0.1637, 0, 0.0914], ["Te", "4i", 0.4962, 0, 0.7387]], "relaxed_in": "r²SCAN+rVV10", "starting_structure": "a calculated one from the Alexandria database"}, "ground_state": {"method": "r²SCAN+rVV10", "program": "dft", "energy_above_hull_meV_per_atom": 24, "magnetic_order": "none"}, "notes_on_the_results": {"notes": ["ε∞ is 5.49 and ε₀ is 11.3, and 1/ε∞ − 1/ε₀, as a mean over directions, is 0.0935. The longitudinal polar modes that screen most lie between 18 and 22 meV.", "Electrons, at the zone-boundary point k = (1, 0, 0): the conductivity mass is 0.36, and α uses ⟨√m⟩² = 0.41. Summed over the polar modes, α is 1.57, and with a mean phonon of 20 meV the length √(ħ/2mω) is 21.7 Å. The polaron is bound by 31.8 meV, and its mass is 0.51. With the band's anisotropy, the coupling adds to the polaron's mass, to first order, as α = 1.80 would in a round band. By direction and band, the masses run from about 0.26 to 1.4 or more, so one mass stands for them only roughly. None of these numbers for the electrons counts as a value, since in r²SCAN+rVV10 another valley at a point near k = (0.5, 0.5, 0), or a flat stretch of the band, lies within 0.05 eV of their edge, and the model leaves that out.", "Holes, at Γ: the conductivity mass is 0.65, and α uses ⟨√m⟩² = 0.53, over 3 bands. Summed over the polar modes, α is 1.79, and with a mean phonon of 20 meV the length √(ħ/2mω) is 19.0 Å. The polaron is bound by 36.5 meV, and its mass is 0.91. The bands' mixing, which is left out, would make the polaron heavier. By direction and band, the masses run from about 0.20 to 1.0 or more, so one mass stands for them only roughly.", "Each band within 0.12 eV of an edge is calculated out to 0.4 Å⁻¹ from it, and interpolated smoothly between the calculated directions. The conductivity mass is from the carriers' mean squared speed in those bands, by Boltzmann's weights. Their kT is set to two fifths of the phonons' energy, so that a parabolic band's current would be carried at that energy.", "For the coupling and the range of masses, a band is taken as a parabola in each direction, which understates α and the polaron's mass where it flattens further out. Where it doesn't reach the phonons' energy, the parabola is fitted where it comes nearest to that, and is rough. In the coupling, a split-off band counts by its Boltzmann factor at 300 K, or is left out if it's over 0.04 eV away and flat in some direction. A polaron's mass is the conductivity mass times the factor that Feynman's whole solution gives for the ellipsoid that best fits its band."]}, "run_times": {"this_property": ["r²SCAN+rVV10 finite-difference Γ-point phonons with their ground state (12 atoms, 36 k-points): 1.7 min on 16 vCPUs (AMD EPYC).", "r²SCAN DFPT permittivity and Born charges with their ground state (12 atoms, 36 k-points, further k-points of its own for the field's response): 83 s on 16 vCPUs (AMD EPYC).", "r²SCAN+rVV10 single point with band energies, 4 runs (12 atoms, 24 k-points): from 9 s (bands at 22 k-points) to 25 s (bands at 105 k-points) on 16 vCPUs (AMD EPYC), summing to 63 s.", "Together these used 66 vCPU-minutes."]}}